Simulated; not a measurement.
{"formula": "SrMnSbF", "space_group": "P4/nmm", "property": "altermagnetism and spin splitting", "method": {"name": "r²SCAN", "program": "dft", "known_error": "Its classing of a given order agreed with a second analysis for all 137 antiferromagnets in our tests, so it is as sure as the calculated order and structure."}, "notes": ["In the calculated order, spins are opposed in all of the Mn–Mn pairs at 3.06 Å and in none at 4.32 Å. The real crystal's pattern can be another.", "The values leave out spin–orbit coupling.", "The remaining notes are on the crystal's structure and ground state.", "r²SCAN can choose the wrong magnetic order, or give one to a crystal that really has none."], "caution": "The crystal's structure or ground state is in some doubt; see the notes after the results.", "structure": {"origin_choice": 2, "cell": {"a": 4.321, "c": 9.477}, "sites": [["Sr", "2c", 0.25, 0.25, 0.3638], ["Mn", "2a", 0.75, 0.25, 0], ["Sb", "2c", 0.25, 0.25, 0.8222], ["F", "2b", 0.75, 0.25, 0.5]], "relaxed_in": "r²SCAN", "starting_structure": "a calculated one from the Materials Project"}, "values": {"is_altermagnet": false, "largest_spin_moment_within_a_sphere_μB": 4.12}, "ground_state": {"method": "r²SCAN", "program": "dft", "energy_above_hull_meV_per_atom": 0, "magnetic_order": "antiferromagnetic"}, "notes_on_the_results": {"notes": ["It isn't an altermagnet, since an inversion takes one spin's atoms to the other's, which makes the two spins' bands the same at every k-point. None of the orders that were searched is one.", "The remaining notes are on the crystal's structure and ground state.", "Without a U, the gap in r²SCAN of a compound with moments on an open d shell can be several times too narrow."]}}